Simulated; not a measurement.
{"property": "core-level binding energies and their shifts (XPS)", "surface": "amorphous InGaZnO₄ with 6.9 OH per nm²", "species": "InCl3 (indium trichloride), adsorbed whole. Its In is bonded to 2 O of the surface; 1 of its Cl is bonded to 1 In of the surface. It accepts 2 hydrogen bonds. Within the slab 1 In–O and 1 Zn–O bonds opened and 1 Ga–O bond formed.", "structure_from": "r²SCAN+rVV10 in our DFT code relaxed it, after a search with a learned potential. It's the lowest structure found in which the adsorbate stays whole, and its reactions, which may lead lower, weren't searched for. In that functional it lies at -2.97 eV from the clean slab and the free adsorbate.", "series": ["Core levels after adsorption of compounds of In on amorphous InGaZnO₄ with 6.9 OH per nm², changing the ligands", "Core levels after adsorption of the compounds MCl3 on amorphous InGaZnO₄ with 6.9 OH per nm², changing the central atom M", "Core levels after adsorption of InCl3 on hydroxylated amorphous oxides, changing the oxide"], "slab": "The slab was cut from a glass that the learned potential PET-MAD-S 1.6 quenched from the melt, and that r²SCAN+rVV10 relaxed to zero stress. Its lower part is held, and carries three split water molecules. That potential placed the water, and annealed the slab, and r²SCAN+rVV10 then chose among several forms. Here its cell has 55 O, 12 Zn, 13 In, 12 Ga, 14 H and 3 Cl in all, on 1.16 nm², which makes 0.86 of the added species per nm². This is one patch of 1.2 nm² of one glass, whose sites differ from each other and from other patches'. The clean face is metastable, as a rearranged form of a slab of 105 atoms lies about 0.4 eV lower in r²SCAN+rVV10.", "definition": "A binding energy is the energy that takes one electron out of that atom's core shell, with the other electrons relaxed and the nuclei held, as in the main line of an X-ray photoelectron spectrum (XPS). It counts from the clean face's vacuum level, with the substrate's own lines held where they are on the clean face, as spectra are aligned in practice. A measured spectrum counts from the sample's Fermi level, and so lies several eV lower, so it's the distances between the lines here, the substrate's included, that compare with one. A shift is this line less the other, so that a positive one is a higher binding energy. Its initial-state part is the change in the depth of the shell's Kohn–Sham level without a hole, and its final-state part is the rest, which is negative where the hole is better screened. Satellites, multiplets and vibrations are left out.", "method": "Plane-wave PAW DFT in VASP 6.6.1, in r²SCAN, HSE06 and PBEsol, all on that one structure, with a cutoff of 450 eV, real-space projectors, Gaussian smearing of 0.05 eV, the Γ point, and the Coulomb kernel cut off across the vacuum. The PAW files are O, Zn, In_d, Ga_d, H and Cl_GW. Each energy is the difference of two self-consistent total energies, with and without the hole (ΔSCF). The hole is spherical and has no spin, and the rest of the core is frozen. The runs have no spin. The electron leaves the slab. Our own classical correction turns the thin slab, with a hole in every cell, into a thick solid with one hole. It treats the hole as a charge in a layered dielectric (after Komsa and Pasquarello, Phys. Rev. Lett. 110, 095505, 2013), whose permittivity is the slab's own answer to a field in r²SCAN. With a hole the bands' fillings are held, with few or no empty bands, so VASP's warnings of too few bands and of their order are expected. The energy is minimised until a step gains under 3 meV, or for at most 16 steps (twice, if those still gain over 30), in PBEsol from the ground state's orbitals, and then in each other functional from the last one's. That aims at the state which grows out of the ground state, though where the hole pulls an empty level down, electrons can drift into it. Charges are Bader's, from critic2, and count the hole's own. They're only a rough guide to a shift, since a hole makes its atom's basin swell, and the border between two atoms of one element moves easily. So a species' gain of Bader electrons overstates what the hole draws from the slab, most of all where its atom is bonded to the surface. A bond here is a distance within about 0.4 Å of the sum of two covalent radii.", "scale": "The calculation gives only differences, so each functional is made to match one measured line of each element, which no shift depends on: In 3d5/2 at 443.9 eV from the Fermi level in indium (as given by the X-Ray Data Booklet), with HSE06 made to match r²SCAN on InMe3 gas instead; Cl 2p3/2 at 207.39 eV in HCl gas (as given by Beach, 1985); O 1s at 539.9 eV in H2O gas (as given by Ozaki et al., 2016); Zn 2p3/2 at 1021.8 eV from the Fermi level in zinc (as given by the X-Ray Data Booklet), with HSE06 made to match r²SCAN on ZnMe2 gas instead; Ga 2p3/2 at 1116.4 eV from the Fermi level in gallium (as given by the X-Ray Data Booklet), with HSE06 made to match r²SCAN on GaMe3 gas instead. ", "known_errors": "Our lab check was on OH, water and small molecules on oxides, half of them on TiO₂. r²SCAN missed 14 measured shifts between two lines of one element in one sample by 0.30 eV on average, or 11% of their mean size (HSE06 by 0.31 eV and PBEsol by 0.29 eV), and by 1.1 at most, and had the right sign in 14 of the 14 of 0.2 eV or more. It missed 4 distances between lines of unlike elements by 0.34 eV on average, or 0.16% (HSE06 by 0.26 eV and PBEsol by 0.53 eV), and by 0.5 at most. That met our own marks. It had no case like this one, with such a species on this sort of substrate, so these values' errors may be larger. The scale of In, Zn and Ga is set in a metallic crystal, and carries over to other materials less well. On such scales r²SCAN's binding energies of gases were off from measurements by -0.1 to +0.1 eV for Sn, -1.2 to -0.3 eV for Ti, -1.1 to -0.3 eV for Cr, +0.3 to +0.4 eV for Fe and +0.2 to +0.9 eV for Co (at most 0.3%), and no other element was tested. A distance between such a line and another element's has that error too, and shifts between like compounds should be surer. On the molecules by which we chose the PAW files, r²SCAN's shifts differed on average from those of all-electron PySCF, whose whole core relaxes, by 0.04 eV for In (2%; 3 molecules; 0.08 eV in the final-state part alone), 0.09 eV for Cl (3%; 7 molecules; 0.03 eV in the final-state part alone), 0.03 eV for O (2%; 8 molecules; 0.05 eV in the final-state part alone), 0.14 eV for Zn (6%; 3 molecules; 0.29 eV in the final-state part alone) and 0.04 eV for Ga (2%; 4 molecules; 0.29 eV in the final-state part alone). In tests on a few insulators and semiconductors, a line moved by 0.03 eV on average and 0.16 at most with the holes twice as far apart, at the same coverage (21 holes, in PBEsol); by 0.03 eV on average and 0.10 at most with a thicker slab (9 holes, in PBEsol); by 0.01 eV on average and 0.08 at most with a finer k-mesh (15 holes, in PBEsol); by 0.03 eV on average and 0.13 at most with a cutoff of 600 eV and exact projectors (9 holes, in r²SCAN). Between our thin slabs of one compound, the distance of the substrate's own lines from each other varies by up to about 0.4 eV (0.7 in SrTiO₃). No shift of a surface species from a free molecule was checked against measurements, and such a one also has the error of the face's vacuum level. The lines are for this coverage, and include the field of the species in the other cells. In three PBEsol tests outside metals, a quarter of the coverage moved a line by 0.14 to 0.37 eV, or 14 to 27% of the species' change to the vacuum level. A line also depends on its structure: bonds 0.02 Å shorter moved one molecule's Hf 4f by 0.22 eV.", "doubts_on_the_structure": ["It counts as whole, but has 1 In–Cl bond stretched by over 18%, and so has gone part of the way to a reaction."], "substrate": {"about": "Its own lines are of a hole on one atom near the clean slab's middle, which is only 5 Å under its outermost atoms, moved by their initial-state shifts to the mean of that element's atoms there.", "binding_energy_eV": {"In 3d5/2": {"r²SCAN": 448.97, "HSE06": 449.05, "PBEsol": 448.82}, "Ga 2p3/2": {"r²SCAN": 1121.72, "HSE06": 1121.84, "PBEsol": 1121.49}, "Zn 2p3/2": {"r²SCAN": 1025.85, "HSE06": 1025.97, "PBEsol": 1025.75}, "O 1s": {"r²SCAN": 534.55, "HSE06": 534.54, "PBEsol": 534.64}}, "standard_deviation_of_those_atoms'_levels_in_r²SCAN_eV": {"In": 0.35, "Ga": 0.36, "Zn": 0.21, "O": 0.43}, "electronic_permittivity_in_the_slab's_middle_in_r²SCAN": 4.0, "change_of_the_vacuum_level_from_the_clean_face's_in_r²SCAN_eV": 0.66}, "lines": [{"line": "In 3d5/2", "atom": "In1", "which_is": "In in InCl3, bonded to 3 Cl, and to 2 O of the surface", "atoms_like_it_with_itself": 1, "bond_lengths_ang": {"Cl": [2.36, 2.37, 2.75], "surface O": [2.07, 2.2]}, "height_over_the_clean_face's_outermost_heavy_atom_ang": 0.2, "binding_energy_eV": {"r²SCAN": 450.32, "HSE06": 450.41, "PBEsol": 450.12}, "shifts": [{"from": "the substrate's own line", "eV": {"r²SCAN": 1.34, "HSE06": 1.35, "PBEsol": 1.29}, "initial-state_part_in_r²SCAN_eV": 1.05, "final-state_part_in_r²SCAN_eV": 0.29}, {"from": "free InCl3's In bonded to 3 Cl", "eV": {"r²SCAN": -2.98, "HSE06": -2.93, "PBEsol": -3.04}, "initial-state_part_in_r²SCAN_eV": -1.81, "final-state_part_in_r²SCAN_eV": -1.17}], "in_r²SCAN": {"bader_charge_without_and_with_the_hole_e": [1.77, 2.17], "species'_gain_of_bader_electrons_with_the_hole": 0.27, "correction_for_the_hole's_images_already_included_eV": 2.87}}, {"line": "Cl 2p3/2", "atom": "Cl2", "which_is": "Cl in InCl3, bonded to In, and to In of the surface", "atoms_like_it_with_itself": 1, "bond_lengths_ang": {"In": [2.75], "surface In": [2.5]}, "height_over_the_clean_face's_outermost_heavy_atom_ang": 0.4, "binding_energy_eV": {"r²SCAN": 203.64, "HSE06": 203.68, "PBEsol": 203.57}, "shifts": [{"from": "free InCl3's Cl bonded to In", "eV": {"r²SCAN": -2.29, "HSE06": -2.25, "PBEsol": -2.39}, "initial-state_part_in_r²SCAN_eV": -0.93, "final-state_part_in_r²SCAN_eV": -1.36}], "in_r²SCAN": {"bader_charge_without_and_with_the_hole_e": [-0.64, 0.04], "species'_gain_of_bader_electrons_with_the_hole": 0.25, "correction_for_the_hole's_images_already_included_eV": 2.85}}, {"line": "Cl 2p3/2", "atom": "Cl3", "which_is": "Cl in InCl3, bonded to In", "atoms_like_it_with_itself": 2, "bond_lengths_ang": {"In": [2.36]}, "hydrogen_bonds": ["accepted from O, 2.33 Å from the H"], "height_over_the_clean_face's_outermost_heavy_atom_ang": 1.2, "binding_energy_eV": {"r²SCAN": 203.61, "HSE06": 203.66, "PBEsol": 203.62}, "shifts": [{"from": "free InCl3's Cl bonded to In", "eV": {"r²SCAN": -2.31, "HSE06": -2.26, "PBEsol": -2.34}, "initial-state_part_in_r²SCAN_eV": -1.26, "final-state_part_in_r²SCAN_eV": -1.05}], "in_r²SCAN": {"bader_charge_without_and_with_the_hole_e": [-0.59, 0.1], "species'_gain_of_bader_electrons_with_the_hole": 0.21, "range_of_the_like_atoms'_initial-state_shifts_from_this_one_eV": [0.0, 0.15], "correction_for_the_hole's_images_already_included_eV": 2.99}}, {"line": "In 3d5/2", "atom": "In4", "which_is": "surface In bonded to 4 O, and to Cl of the species", "atoms_like_it_with_itself": 1, "bond_lengths_ang": {"O": [2.03, 2.08, 2.16, 2.18], "species Cl": [2.5]}, "height_over_the_clean_face's_outermost_heavy_atom_ang": -1.4, "binding_energy_eV": {"r²SCAN": 449.75, "HSE06": 449.86, "PBEsol": 449.57}, "shifts": [{"from": "the substrate's own line", "eV": {"r²SCAN": 0.78, "HSE06": 0.8, "PBEsol": 0.75}, "initial-state_part_in_r²SCAN_eV": 0.58, "final-state_part_in_r²SCAN_eV": 0.2}], "in_r²SCAN": {"bader_charge_without_and_with_the_hole_e": [1.9, 2.32], "correction_for_the_hole's_images_already_included_eV": 2.67}}, {"line": "O 1s", "atom": "O5", "which_is": "surface O bonded to H and Ga, and to In of the species", "atoms_like_it_with_itself": 2, "bond_lengths_ang": {"H": [0.99], "Ga": [2.27], "species In": [2.07]}, "hydrogen_bonds": ["donated to O, 1.76 Å from the H"], "height_over_the_clean_face's_outermost_heavy_atom_ang": -1.9, "binding_energy_eV": {"r²SCAN": 535.76, "HSE06": 535.76, "PBEsol": 535.72}, "shifts": [{"from": "the substrate's own line", "eV": {"r²SCAN": 1.21, "HSE06": 1.22, "PBEsol": 1.08}, "initial-state_part_in_r²SCAN_eV": 0.46, "final-state_part_in_r²SCAN_eV": 0.75}], "in_r²SCAN": {"bader_charge_without_and_with_the_hole_e": [-1.33, -0.84], "range_of_the_like_atoms'_initial-state_shifts_from_this_one_eV": [0.0, 0.29], "correction_for_the_hole's_images_already_included_eV": 2.67}}, {"line": "Zn 2p3/2", "atom": "Zn6", "which_is": "surface Zn bonded to 4 O", "atoms_like_it_with_itself": 1, "bond_lengths_ang": {"O": [1.89, 1.95, 1.99, 2.04]}, "height_over_the_clean_face's_outermost_heavy_atom_ang": -2.5, "binding_energy_eV": {"r²SCAN": 1026.02, "HSE06": 1026.15, "PBEsol": 1025.92}, "shifts": [{"from": "the substrate's own line", "eV": {"r²SCAN": 0.18, "HSE06": 0.17, "PBEsol": 0.17}, "initial-state_part_in_r²SCAN_eV": 0.05, "final-state_part_in_r²SCAN_eV": 0.13}], "in_r²SCAN": {"bader_charge_without_and_with_the_hole_e": [1.31, 1.9], "correction_for_the_hole's_images_already_included_eV": 2.58}}, {"line": "Ga 2p3/2", "atom": "Ga7", "which_is": "surface Ga bonded to 5 O", "atoms_like_it_with_itself": 1, "bond_lengths_ang": {"O": [1.83, 1.84, 1.88, 1.93, 2.27]}, "height_over_the_clean_face's_outermost_heavy_atom_ang": -2.1, "binding_energy_eV": {"r²SCAN": 1121.86, "HSE06": 1121.99, "PBEsol": 1121.63}, "shifts": [{"from": "the substrate's own line", "eV": {"r²SCAN": 0.14, "HSE06": 0.15, "PBEsol": 0.14}, "initial-state_part_in_r²SCAN_eV": -0.18, "final-state_part_in_r²SCAN_eV": 0.32}], "in_r²SCAN": {"bader_charge_without_and_with_the_hole_e": [1.92, 2.32], "correction_for_the_hole's_images_already_included_eV": 2.63}}], "agreement_of_the_functionals": {"shifts_whose_sign_they_agree_on": 8, "shifts_whose_sign_they_disagree_on": 0, "their_mean_span": "0.08 eV, or 5% of the shifts' mean size"}, "clean_face's_top_atoms'_binding_energies_in_r²SCAN_eV": ["O bonded to H, Ga and In, 2.7 Å deep: 535.99", "O bonded to H, Ga and In, 0.3 Å deep: 537.20", "Ga bonded to 4 O, 2.0 Å deep: 1121.90", "Ga bonded to 4 O, 2.5 Å deep: 1122.23", "Zn bonded to 4 O, 1.8 Å deep: 1026.25", "In bonded to 5 O, 1.4 Å deep: 449.67", "O bonded to H and Ga, 0.0 Å deep: 536.09", "O bonded to H and Ga, 0.4 Å deep: 536.46", "O bonded to H and 2 Zn, 1.8 Å deep: 536.45", "O bonded to H, In and Zn, 0.5 Å deep: 535.83", "Ga bonded to 5 O, 1.8 Å deep: 1122.26"], "structure": {"about": "In Å, with z along the outward normal. The atoms with lines are numbered, and the rest of the species and the slab's nearest atoms follow.", "cell_ang": [[10.829, 0.0, 0.0], [0.318, 10.751, 0.0], [0.0, 0.0, 23.0]], "atoms": ["In1 0.00 0.00 0.00", "Cl2 -2.42 1.31 0.18", "Cl3 -1.12 -1.79 1.06", "In4 -2.76 3.09 -1.55", "O5 0.06 -0.10 -2.07", "Zn6 -3.04 -0.23 -2.72", "Ga7 2.04 -1.17 -2.24", "Cl 1.11 1.97 0.70", "H -0.10 0.72 -2.59", "O 2.92 0.35 -2.75", "O 1.08 -2.05 -3.55", "O 1.77 -1.25 -0.38", "O -2.96 1.63 -2.96", "O 3.40 -2.52 -2.51", "O -2.24 -1.87 -2.04", "O -4.94 -0.78 -2.89", "O -1.88 -0.26 -4.38", "O -3.63 4.69 -0.55", "O -0.70 3.71 -1.40", "O -3.50 4.39 -3.14", "H -0.23 3.28 -0.66", "Zn -0.79 -1.76 -3.45", "H -1.98 -1.93 -1.10", "H 1.72 -2.18 -0.09", "O -0.09 2.00 -3.80", "H -3.88 4.85 0.37", "H -3.18 -3.10 -2.57", "Ga 2.33 -2.91 -4.56", "O -5.69 2.44 -2.24", "Ga -4.38 5.71 -2.00", "Ga -1.60 1.54 -4.88", "H 4.01 -0.59 0.15"]}, "run_times": ["the ground state of a slab in VASP, in PBEsol and then r²SCAN and then HSE06, with its answer to a field (109 atoms): 1,959 s on 16 vCPUs (Intel Xeon).", "a core hole of a slab in VASP, in PBEsol and then r²SCAN and then HSE06, 7 runs (109 atoms): 879 to 1,759 s each on 16 vCPUs (AMD EPYC, Intel Xeon)."]}